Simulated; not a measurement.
{"material": "amorphous SiO₂/largely crystalline HfO₂ with an oxide layer of 75% Nd and 25% Dy", "family": "dipole layers between amorphous silica and largely crystalline hafnia", "design": {"dopant": "Dy", "codopant": "Nd", "share": 75}, "added_cations_1e14_per_cm2": {"Dy": 1.81, "Nd": 5.44}, "method": "Learned potentials made this structure. NEP89 quenched the two films, and PET-MAD relaxed them, and then, with every mass set to 25 u, melted the middle of the stack at 5000 K, held it at 3200 K for 4.5 ps, cooled it to 1400 K in 9 ps and then to 100 K, and relaxed it. r²SCAN in our DFT code at 500 eV (PAW, Γ point, dipole correction) then relaxed it for up to 12 steps, towards 0.12 eV/Å. Atoms tagged 0 stayed where the potentials put them, and those tagged 2 moved as one body. The undoped stacks' and crystalline oxides' values were calculated beforehand in our DFT code, with the same PAW files. A threshold shift is the vacuum step of a blank, which is the same stack with a layer of HfO₂, less this stack's. The learned potential is poor for open 4f shells, so it melted Y in place of Dy, and only the DFT relaxation tells the two apart. There Dy is trivalent, with its 4f electrons held in the core, so their levels are left out of the gap. The learned potential is poor for open 4f shells, so it melted La in place of Nd, and only the DFT relaxation tells the two apart. There Nd is trivalent, with its 4f electrons held in the core, so their levels are left out of the gap.", "check_against_measurements": {"summary": "This method missed its check against measured shifts twice. At first, against the stack with no layer, only three of La, Al, Y, Mg and Sc had the right sign, where four were asked. The blank was brought in after that, and Ti, Ta, Sr and three lanthanides were tried, the last with Y standing in for them in the melt. Differences between layers were then 0.32 V off (root mean square), where 0.25 was allowed and predicting no change gives 0.44. Against the blank, ten of the 11 shifts were too negative, and two of the three measured as positive weren't reproduced. The most negative shift was about twice the largest reported for it, and for the four new elements with negative measured shifts, differences were no better than predicting none. So the check supports a large change's direction, and not its size. Most measured doses are unknown, and two values are inferred from abstracts. The other elements, and the gap, thickness and energy, are unchecked.", "properties": {"threshold shift": {"bar": "missed, with differences between layers 0.32 V off, where 0.25 was allowed and predicting no change gives 0.44, and two of three measured positive shifts not reproduced", "least_change_taken_as_resolved": "0.75 V"}}}, "limits": "There is no silicon channel, gate metal or fixed charge, and the layer was put at the interface by hand. The potentials have no explicit long-range electrostatics. PET-MAD's energies favour large dipoles more than r²SCAN's do, so it probably exaggerates differences between layers. The slab's free faces can set its gap. The melt's height is fixed by an assumed volume for each oxide, which the added thickness mostly repeats.", "caution": "Some of these results are doubtful; see the notes after them.", "zero_of_the_shifts": "The blank only adds HfO₂ to HfO₂, which should shift nothing, yet its vacuum step lies 0.26 ± 0.05 V from that of the stack with no layer, for an unknown cause. So the zero of these shifts is unsure by about that much, and those from the blank were mostly more negative than the measured ones.", "cells": 128, "threshold_shift_V": {"mean": -0.584, "standard_error": 0.072}, "added_thickness_angstrom": {"mean": 2.666, "standard_error": 0.021}, "slab_gap_r2SCAN_plus_HSE06_opening_eV": {"mean": 4.94, "standard_error": 0.034}, "energy_per_cation_from_crystalline_oxide_eV": {"mean": -0.319, "standard_error": 0.03}, "single_cells_shifts_V": [0.69, -0.99, -0.28, -0.21, -1.5, -0.53, 0.58, -2.82, 0.7, -0.42, -1.52, 0.08, -0.48, 0.01, 0.74, 0.31, -1.53, 0.1, 1.3, -0.82, -1.27, -0.69, -1.44, -0.57, 1.18, -0.48, 0.26, -1.03, -0.52, -0.75, -0.02, -0.44, -1.06, -0.6, 0.49, -0.48, -1.23, -0.44, -0.41, -1.16, -0.55, -1.25, -1.11, -0.5, -0.05, 0.84, 0.26, -0.11, 0.3, -1.73, -0.31, -0.35, -2.32, -0.53, -0.01, -1.41, -1.79, -0.07, -1.37, -0.66, -1.42, -0.71, -0.28, -0.55, -0.59, -1.51, 0.5, -0.73, -0.94, -0.66, -0.88, 0.83, -0.36, 0.33, -1.94, -1.22, -0.24, -0.33, -1.03, -1.3, -0.17, 0.38, -0.79, -0.48, -0.35, -1.19, -0.48, 0.87, -0.46, 0.04, 0.12, -0.97, -1.58, -0.67, 0.07, -0.3, -0.67, -0.03, -0.06, -2.48, -2.03, -0.59, -0.32, 0.61, -0.47, 0.12, -1.8, 0.66, -1.25, -1.81, -1.02, -0.52, -1.38, -0.61, 0.3, -2.17, 0.14, -1.14, -0.05, -0.42, -0.58, -0.28, 0.3, -3.2, -0.53, -1.85, -1.33, -1.31], "report": "Means over 128 cells, each ± its standard error. Learned potentials melted, quenched and relaxed them, and r²SCAN relaxed their middles further.\nThreshold shift from the blank: −0.58 ± 0.07 V. Single cells scatter by 0.82 V, with quartiles of −1.14, −0.52 and −0.04 V.\nThat is a dipole of −0.21 ± 0.03 D for each added cation, counted positive where the hafnia's side is positive.\nFrom the stack with no layer, the shift would be −0.32 ± 0.08 V. The check against measurements didn't settle which zero is better.\nFormal ionic charges on the same atoms, with no electronic screening, would give −0.66 ± 0.32 V from the blank.\nIn 4 of the cells, HSE06 at fixed atoms moves the shift by +0.01 ± 0.02 V. That isn't included.\nMeasured with Dy alone, in other stacks: about −0.25 V from a 1 nm cap, of which an unknown share reached the interface (Van Elshocht et al., Journal of Vacuum Science and Technology B 27, 209, 2009).\nNo measured shift was compared for Nd.\nDy: effective coordination number 5.4, with Dy–O bonds of 2.26 Å. Of its oxygens, 40% also bind Si and 58% Hf. Its depths have a standard deviation of 1.9 Å.\nNd: effective coordination number 5.3, with Nd–O bonds of 2.38 Å. Of its oxygens, 45% also bind Si and 56% Hf. Its depths have a standard deviation of 2.0 Å.\nAgainst the stack with no layer, Si–O–Si bridges change by −2.3 ± 0.2 a cell, and oxygens on just one Si by +4.7 ± 0.4. Against the blank, whose HfO₂ itself opens about two bridges, they change by −0.2 ± 0.2 and +0.6 ± 0.4.\nThickness added to the stack with no layer: +2.67 ± 0.02 Å. The melt was held 2.86 Å taller, by an assumed 39.4 Å³ for each added cation with its oxygen, so this thickness mostly repeats an input.\nGap of the whole slab: 4.94 ± 0.03 eV, against 5.09 in the blank. It is r²SCAN's mean of 3.93 eV, plus the 1.01 eV that HSE06 adds in 4 of the cells.\nIn r²SCAN the highest filled state lies 95% on O, with 20% in the two unmelted outer layers. In r²SCAN the lowest empty state lies 49% on O, 34% on Hf, 11% on Nd, with 50% in the two unmelted outer layers. A state's shares are as our DFT code divides it among the atoms, and another division would give other shares.\nEnergy to take in a cation from Dy₂O₃ (space group 206, relaxed in r²SCAN in VASP) and Nd₂O₃ (space group 206, relaxed in r²SCAN in VASP): −0.32 ± 0.03 eV. It includes what the fast quench leaves in the glass.\nThe learned potential is poor for open 4f shells, so it melted Y in place of Dy, and only the DFT relaxation tells the two apart. There Dy is trivalent, with its 4f electrons held in the core, so their levels are left out of the gap.\nThe learned potential is poor for open 4f shells, so it melted La in place of Nd, and only the DFT relaxation tells the two apart. There Nd is trivalent, with its 4f electrons held in the core, so their levels are left out of the gap.\nr²SCAN's root mean square force on the melted atoms was 0.28 eV/Å before it relaxed them. The largest force left in a cell has a median of 0.11 eV/Å, and is at most 1.86.", "notes_on_the_results": {"known_limit": "Where our DFT code holds a lanthanide's 4f shell in the core, it uses pslibrary's PAW files with an added f projector. That projector was set by agreement with VASP, so a repeat in VASP isn't wholly independent. "}, "run_times": ["melt and quench of 2 cells with the learned potential PET-MAD, 64 runs (164 atoms): 2,217 to 6,336 s each on 4 vCPUs (AMD EPYC, Intel Xeon).", "r²SCAN relaxation in our DFT code, 128 runs (164 atoms): 153 to 1,060 s each on 16 vCPUs (AMD EPYC, Intel Xeon).", "HSE06 single point in our DFT code, 4 runs (164 atoms): 430 to 1,171 s each on 16 vCPUs (AMD EPYC, Intel Xeon)."]}